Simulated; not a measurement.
{"film": "phosphosilicate glass with one P to eight Si", "guest": "Ag", "charge": "0", "method": "Plane-wave PAW DFT in our DFT code, at Γ, in fixed periodic cells with one added atom of the guest. Many starts were proposed by a learned potential, and r²SCAN found every structure here, with a cutoff of 330 eV, coarse grids and a held total spin. Energies are single points at those structures, with a free spin and the program's search for lower electronic states, in r²SCAN, r²SCAN+rVV10 and PBEsol at 570 eV, and in HSE06 and DD-PBE0 at 510 eV. (The cutoffs are smooth, and the program's warnings quote their upper ends, 10% higher.) Another method may prefer another site, spin or path than r²SCAN's. DD-PBE0 is PBE0 with 1/ε∞ of exact exchange, here 0.46. A full shell with a wide gap was tested for a magnetic state only in r²SCAN. There is no spin–orbit coupling, and no thermal or zero-point term. A cell's highest filled and lowest empty Kohn–Sham levels are given where they lie at the guest, shifted for its images, which can put them outside the gap.", "cells": "The film is modelled by 5 periodic cells, with no surface, which were chosen from 12 for a low energy and a wide gap. Each was built from chosen groups, with no dangling bond, by Wooten, Winer and Weaire's bond switching on our own rough springs, at a chosen 2.2 g/cm³, so its chemistry is assumed, and a deposited film has more defects. The learned potential PET-MAD-S 1.6 then relaxed each, with or without a brief anneal, and kept whichever of 50 or more local disturbances lowered it, and r²SCAN+rVV10 relaxed it to zero stress. This record uses 3 of them.", "check_against_measurements": "This film and charge haven't been checked. In the method's main check, which it missed, singly charged ions' barriers in SiO₂ and As₂Se₃ were about a quarter too low. Six looser comparisons were from 56% too low to 31% too high, and four disputed or doubtful measurements were missed by factors of 2 to 9.", "known_errors": "Cells' barriers scatter by a median 21% of their mean. A missed chain leaves a barrier too high, and a missed site too low. Searched twice as hard from another seed, 11 barriers under 2.8 eV moved by a mean of 7% (37% at worst). Higher ones are usually too high: 11 moved by a mean of 12% (39% at worst), mostly downwards. The RPA, at r²SCAN's structures, differed from 113 full shells' barriers by a mean of 4%, and VASP's r²SCAN from 14 barriers by 1%. In cells four times as large, 9 barriers at charge +1 moved by a mean of 1.4%, and 3 other saddles weren't found again. Real films have rarer and deeper traps, and other defects, than a few small cells do.", "film_alone": {"atoms_in_a_cell": {"Si": 32, "P": 4, "O": 74}, "density_g_per_cm3": 2.31, "r²SCAN_permittivity_at_Γ_as_a_median_of_three_cells": {"static": 4.0, "optical": 2.19}, "gap_at_Γ_eV": {"r²SCAN": 6.0, "r²SCAN+rVV10": 5.88, "PBEsol": 5.3, "HSE06": 7.1, "DD-PBE0": 10.04}}, "definitions": "A cell's barrier is the highest top on the lowest chain of hops found that takes the guest from its lowest site to a site at least 10 Å away, and counts from the lowest site. The search, in r²SCAN, pulled the guest from the low sites in many directions, ran elastic bands between some of them, converged the saddles that mattered, and relaxed to both sides of each. The other methods were run only at the first site and r²SCAN's one or two highest tops, so they can miss their own highest. It's that atom's own barrier, with no field and no other defect. The charge is the whole cell's, and the barrier has no correction for its images. The film's strain energy is that of its atoms as they stand, with the guest taken away, over the untouched film. Its lasting change compares the last site with the first, each emptied and relaxed. Two of the film's atoms count as bonded up to 0.33 Å over their covalent radii's sum, unless both are Si, Ge, B or P and they share two or more N, O or C neighbours. A bond is listed as broken or made only if their distance also changes by over 0.5 Å, and a metal's contacts with metals, Si or Ge aren't listed.", "this_charge's_mean_energy_over_the_stablest_at_mid-gap_eV": {"r²SCAN": 1.35, "HSE06": 1.61}, "mean_barrier_eV": {"r²SCAN": 0.92, "r²SCAN+rVV10": 0.89, "PBEsol": 0.71, "HSE06": 1.11, "DD-PBE0": 1.18}, "methods_spread_percent_of_r²SCAN's": 51, "methods_agree_on_the_cells'_order": false, "rates": {"about": "log₁₀ of the rate a second of such a move, from each method's mean barrier, with an assumed prefactor of 10¹³ a second, no field, and the film and the charge unchanged. An error of 0.2 eV is 1.5 powers of ten at 400 °C.", "100 °C": {"r²SCAN": 0.6, "r²SCAN+rVV10": 1.0, "PBEsol": 3.4, "HSE06": -2.0, "DD-PBE0": -2.9, "r²SCAN's_slowest_and_fastest_cells": [-1.1, 1.5]}, "400 °C": {"r²SCAN": 6.1, "r²SCAN+rVV10": 6.3, "PBEsol": 7.7, "HSE06": 4.7, "DD-PBE0": 4.2, "r²SCAN's_slowest_and_fastest_cells": [5.2, 6.6]}}, "by_cell": {"cell 1": {"search": "186 pulls and 11 bands met 31 sites and 12 converged saddles, in 4,965 force calls, of which the last 3,792 gained little or nothing.", "barrier_eV": {"r²SCAN": 1.04, "r²SCAN+rVV10": 0.99, "PBEsol": 0.79, "HSE06": 1.32, "DD-PBE0": 1.48}, "r²SCAN": {"lowest_site": {"film's_bonds_changed": "none", "neighbours_Å": "none (the nearest is O at 2.89)", "guest's_Bader_charge_e": 0.11, "cell's_moment_μB": 1.0, "guest's_Hirshfeld_moment_μB": 0.69, "highest_filled_level": {"over_the_film's_valence_edge_eV": 3.36, "share_on_the_guest": 0.69}, "lowest_empty_level": {"over_the_film's_valence_edge_eV": 4.38, "share_on_the_guest": 0.63}, "film's_strain_energy_eV": 0.01, "atoms_within_3.6_Å_of_the_guest_xyz": "O 0.14 2.85 0.48; O -1.99 -2.13 1.44; O 1.90 -1.14 -2.47; O 0.57 -2.50 2.20; Si -0.72 -3.15 1.45; O -0.39 -3.58 -0.08"}, "highest_top": {"distance_from_the_lowest_site_Å": 5.3, "film's_bonds_changed_since_then": "none", "neighbours_Å": "O 2.34, O 2.69", "guest's_Bader_charge_e": 0.43, "cell's_moment_μB": 1.0, "guest's_Hirshfeld_moment_μB": 0.3, "highest_filled_level": {"over_the_film's_valence_edge_eV": 4.0, "share_on_the_guest": 0.31}, "lowest_empty_level": {"over_the_film's_valence_edge_eV": 4.8, "share_on_the_guest": 0.38}, "film's_strain_energy_eV": 1.31, "atoms_within_3.6_Å_of_the_guest_xyz": "O -1.64 1.17 1.19; O 1.51 -2.22 0.12; O 1.75 1.25 1.65; P -1.74 -0.04 2.09; O -0.38 -2.25 -1.64; O -1.79 -1.65 2.11; O -2.51 1.25 -1.84; Si 0.71 -3.19 -0.91; Si 3.17 0.52 1.23; O 3.47 0.57 -0.35; O 0.04 -0.56 -3.55; O -0.96 0.30 3.45"}, "hops": [{"top_eV": 0.61, "neighbours_at_the_top_Å": "O 2.66", "next_site_eV": 0.18, "neighbours_there_Å": "O 2.38", "guest_moves_Å": 4.7, "film's_largest_move_Å": 0.1}, {"top_eV": 1.04, "neighbours_at_the_top_Å": "O 2.34, O 2.69", "next_site_eV": 0.74, "neighbours_there_Å": "O 2.26, P 2.56, O 2.67", "guest_moves_Å": 3.7, "film's_largest_move_Å": 0.4, "lesser_sites_passed": 1}, {"top_eV": 0.9, "neighbours_at_the_top_Å": "O 2.22, O 2.60, O 2.68", "next_site_eV": 0.19, "neighbours_there_Å": "O 2.37", "guest_moves_Å": 3.7, "film's_largest_move_Å": 0.5, "lesser_sites_passed": 2}, {"top_eV": 0.57, "neighbours_at_the_top_Å": "O 2.46, O 2.61", "next_site_eV": 0.0, "neighbours_there_Å": "none (the nearest is O at 2.89)", "guest_moves_Å": 5.5, "film's_largest_move_Å": 0.3}], "film's_bonds_changed_at_the_end": "none", "lasting_change_in_the_film_eV": 0.0}}, "cell 2": {"search": "187 pulls and 4 bands met 24 sites and 7 converged saddles, in 4,960 force calls, of which the last 3,677 gained little or nothing.", "barrier_eV": {"r²SCAN": 0.88, "r²SCAN+rVV10": 0.86, "PBEsol": 0.7, "HSE06": 0.96, "DD-PBE0": 0.94}, "r²SCAN": {"lowest_site": {"film's_bonds_changed": "none", "neighbours_Å": "none (the nearest is O at 2.71)", "guest's_Bader_charge_e": 0.14, "cell's_moment_μB": 1.0, "guest's_Hirshfeld_moment_μB": 0.64, "highest_filled_level": {"over_the_film's_valence_edge_eV": 4.27, "share_on_the_guest": 0.63}, "lowest_empty_level": {"over_the_film's_valence_edge_eV": 5.22, "share_on_the_guest": 0.5}, "film's_strain_energy_eV": 0.02, "atoms_within_3.6_Å_of_the_guest_xyz": "O -2.57 0.31 -0.80; O -1.88 -2.18 0.19; O -0.41 2.74 -1.38; O -0.01 1.17 2.87; O 0.07 -2.93 -1.58; O 2.16 2.36 -1.04; O 2.53 0.66 2.26"}, "highest_top": {"distance_from_the_lowest_site_Å": 6.6, "film's_bonds_changed_since_then": "none", "neighbours_Å": "O 2.40, O 2.50, O 2.71", "guest's_Bader_charge_e": 0.17, "cell's_moment_μB": 1.0, "guest's_Hirshfeld_moment_μB": 0.53, "highest_filled_level": {"over_the_film's_valence_edge_eV": 4.55, "share_on_the_guest": 0.52}, "lowest_empty_level": {"over_the_film's_valence_edge_eV": 5.26, "share_on_the_guest": 0.41}, "film's_strain_energy_eV": 0.29, "atoms_within_3.6_Å_of_the_guest_xyz": "O 1.43 -1.91 0.25; O -0.65 2.07 -1.24; O -1.93 -1.03 1.59; O -2.25 1.54 1.52; O -0.06 2.81 1.39; Si 1.07 -2.55 1.70; Si -0.23 3.25 -0.17; O -0.45 0.17 -3.23; O 1.13 -1.42 2.84; Si -0.60 1.76 -2.83; Si -3.03 0.15 1.50; Si 2.39 -2.31 -1.00; Si -1.15 2.27 2.47"}, "hops": [{"top_eV": 0.42, "neighbours_at_the_top_Å": "O 2.52", "next_site_eV": 0.07, "neighbours_there_Å": "none (the nearest is O at 2.86)", "guest_moves_Å": 6.5, "film's_largest_move_Å": 0.1, "lesser_sites_passed": 1}, {"top_eV": 0.88, "neighbours_at_the_top_Å": "O 2.40, O 2.50, O 2.71", "next_site_eV": 0.01, "neighbours_there_Å": "none (the nearest is O at 3.25)", "guest_moves_Å": 8.1, "film's_largest_move_Å": 0.1, "lesser_sites_passed": 1}, {"top_eV": 0.15, "neighbours_at_the_top_Å": "none (the nearest is O at 2.73)", "next_site_eV": 0.0, "neighbours_there_Å": "none (the nearest is O at 2.71)", "guest_moves_Å": 5.5, "film's_largest_move_Å": 0.1}], "film's_bonds_changed_at_the_end": "none", "lasting_change_in_the_film_eV": 0.0}}, "cell 3": {"search": "203 pulls and 19 bands met 36 sites and 11 converged saddles, in 5,581 force calls, until nothing was left to try.", "barrier_eV": {"r²SCAN": 0.85, "r²SCAN+rVV10": 0.82, "PBEsol": 0.64, "HSE06": 1.05, "DD-PBE0": 1.12}, "r²SCAN": {"lowest_site": {"film's_bonds_changed": "none", "neighbours_Å": "none (the nearest is O at 3.08)", "guest's_Bader_charge_e": 0.11, "cell's_moment_μB": 1.0, "guest's_Hirshfeld_moment_μB": 0.7, "highest_filled_level": {"over_the_film's_valence_edge_eV": 3.39, "share_on_the_guest": 0.7}, "lowest_empty_level": {"over_the_film's_valence_edge_eV": 4.41, "share_on_the_guest": 0.64}, "film's_strain_energy_eV": 0.0, "atoms_within_3.6_Å_of_the_guest_xyz": "O -1.01 2.89 -0.32; O 0.74 1.97 2.59; O -1.45 1.70 -2.53; O -1.31 -3.08 -0.87; O -0.49 -0.64 -3.45; O 1.11 -3.21 -1.00; O 1.20 -0.46 3.30; O 0.03 -3.36 1.17"}, "highest_top": {"distance_from_the_lowest_site_Å": 3.5, "film's_bonds_changed_since_then": "none", "neighbours_Å": "O 2.44, O 2.56", "guest's_Bader_charge_e": 0.19, "cell's_moment_μB": 1.0, "guest's_Hirshfeld_moment_μB": 0.51, "highest_filled_level": {"over_the_film's_valence_edge_eV": 4.52, "share_on_the_guest": 0.5}, "lowest_empty_level": {"over_the_film's_valence_edge_eV": 5.21, "share_on_the_guest": 0.39}, "film's_strain_energy_eV": 0.35, "atoms_within_3.6_Å_of_the_guest_xyz": "O 0.28 -2.01 1.35; O -1.46 1.30 -1.65; O 2.68 0.89 -0.14; O 0.74 2.68 -0.61; Si -0.19 2.33 -1.92; O -2.41 -1.59 1.13; Si -1.21 -2.66 1.35; O 2.84 -1.57 0.73; Si 2.31 2.46 -0.21; Si 1.83 -2.45 1.64; O -1.91 1.35 2.58; Si -2.68 0.42 -2.29; O -2.27 -1.17 -2.46"}, "hops": [{"top_eV": 0.85, "neighbours_at_the_top_Å": "O 2.44, O 2.56", "next_site_eV": 0.34, "neighbours_there_Å": "O 2.42", "guest_moves_Å": 5.0, "film's_largest_move_Å": 1.1, "lesser_sites_passed": 2}, {"top_eV": 0.55, "top_is": "the highest point of a pull or a band, as no saddle converged", "neighbours_at_the_top_Å": "O 2.24, O 2.63, O 2.67, Si 2.75", "next_site_eV": 0.43, "neighbours_there_Å": "O 2.25, Si 2.66, O 2.66, O 2.71", "guest_moves_Å": 2.2, "film's_largest_move_Å": 0.4}, {"top_eV": 0.85, "neighbours_at_the_top_Å": "O 2.26, O 2.57", "next_site_eV": 0.42, "neighbours_there_Å": "O 2.59", "guest_moves_Å": 3.9, "film's_largest_move_Å": 0.9, "lesser_sites_passed": 2}, {"top_eV": 0.57, "top_is": "the highest point of a pull or a band, as no saddle converged", "neighbours_at_the_top_Å": "O 2.48, O 2.54, O 2.63", "next_site_eV": 0.41, "neighbours_there_Å": "O 2.60, O 2.68, O 2.70", "guest_moves_Å": 0.2, "film's_largest_move_Å": 0.6}, {"top_eV": 0.63, "neighbours_at_the_top_Å": "O 2.41, O 2.65", "next_site_eV": 0.12, "neighbours_there_Å": "none (the nearest is O at 2.78)", "guest_moves_Å": 3.7, "film's_largest_move_Å": 0.2}], "film's_bonds_changed_at_the_end": "none", "lasting_change_in_the_film_eV": 0.0}}}, "run_times": ["further relaxations at one charge, in r²SCAN at the searches' cutoff, in our DFT code, 3 runs (111 atoms): 68 to 93 s each on one H100.", "a stretch of the search for hops, in r²SCAN at the searches' cutoff, in our DFT code, 3 runs (111 atoms): 899 to 1,102 s each on one H100.", "single points in r²SCAN, with the search for lower states, in our DFT code, 8 runs (110 to 111 atoms): 110 to 730 s each on 8 vCPUs (AMD EPYC 9755).", "single points in r²SCAN, then r²SCAN+rVV10, then PBEsol, with the search for lower states, in our DFT code, 8 runs (111 atoms): 162 to 259 s each on 8 vCPUs (AMD EPYC 9755).", "single points in HSE06, then DD-PBE0, with the search for lower states, in our DFT code, 8 runs (111 atoms): 23 to 34 s each on one H100.", "relaxations of the film with the guest taken out, in r²SCAN at the searches' cutoff, in our DFT code, 3 runs (110 atoms): 119 to 139 s each on 4 vCPUs (AMD EPYC 9755)."]}